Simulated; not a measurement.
{"formula": "TaV3Ga2C2", "space_group": "P3m1", "property": "relaxed structure and formation energy", "method": {"name": "r²SCAN", "program": "dft", "known_error": "On magnetic metals in our tests, it missed measured formation enthalpies by 0.08 eV per atom and volumes by 2% on average. Its competing phases and elements may have used any of our builds. Put on one zero, their energies agreed within 0.13 meV per atom in nine of ten, but about one magnetic run in fifty ended in another state."}, "notes": ["A learned potential took the relaxation's first steps, and DFT finished it. No distortion of lower symmetry was looked for, except any that an order of spins or orbitals brings, so the crystal may be unstable against one.", "The values with spin–orbit coupling rest on a further run, with no atom moved and the spins started along c. All the others leave it out.", "The hull is built from a list of measured and predicted phases of these elements, in the same method. Most of those were relaxed by a learned potential and then loosely by DFT, which in a few left the potential's cell as it was.", "In our tests the cohesive energies of 22 transition metals missed by 0.4 eV per atom on average, and a compound carries its elements' errors in proportion.", "The states at the Fermi level are averaged over about 0.1 eV.", "A label such as V1 counts that element's sites, in the structure's order.", "The formation energy is relative to bcc Ta, bcc V, α-Ga and graphite.", "Our list of phases has no other structure of this formula, so none was compared."], "caution": "Some of these results are doubtful; see the notes after them.", "values": {"formation_energy_eV_per_atom": -0.566, "energy_above_hull_meV_per_atom": 19, "cohesive_energy_eV_per_atom": 5.93, "band_gap_eV": 0.0, "states_at_fermi_level_per_eV_per_atom": 0.52, "unenhanced_sommerfeld_coefficient_mJ_per_K2_per_mol_of_atoms": 1.23, "density_g_per_cm3": 8.29, "volume_Å3_per_atom": 12.45, "magnetic_order": "ferromagnetic", "kind_of_order_is_decided_in_this_method": false, "net_moment_μB_per_formula_unit": 0.26, "formation_energy_with_spin_orbit_eV_per_atom": -0.567, "band_gap_with_spin_orbit_eV": 0.0, "dimensions_of_bonding": 3, "is_polar": true, "nearest_neighbours_Å": {"V–C": 2.01, "Ta–C": 2.17, "V–Ga": 2.69}, "neighbours": {"Ta": "3 C at 2.17 Å, 3 Ga at 2.82 Å, 3 V at 2.92 Å and 6 Ta at 2.98 Å", "V1 and V2": "3 C at 2.03 Å, 3 Ga at 2.69 to 2.70 Å and 9 V at 2.75 to 2.98 Å", "V3": "3 C at 2.01 Å, 3 Ga at 2.70 Å, 3 Ta at 2.92 Å and 6 V at 2.98 Å", "Ga1": "6 V at 2.70 Å and 6 Ga at 2.98 Å [anticuboctahedron]", "Ga2": "3 V at 2.69 Å, 3 Ta at 2.82 Å and 6 Ga at 2.98 Å [anticuboctahedron]", "C1": "6 V at 2.03 Å [CV₆ octahedron, angles 85 to 95°]", "C2": "3 V at 2.01 Å and 3 Ta at 2.17 Å [CV₃Ta₃ octahedron, angles 87 to 95°]"}, "lowest_mixture_of_other_formulas": [{"formula": "V2GaC", "space_group": "P6_3/mmc", "share_of_atoms": 0.702, "formation_energy_eV_per_atom": -0.586, "structure_is_from": "the Materials Project"}, {"formula": "Ta3GaC2", "space_group": "P6_3/mmc", "share_of_atoms": 0.196, "formation_energy_eV_per_atom": -0.64, "structure_is_by_analogy": true}, {"formula": "Ta3V2Ga3C", "space_group": "P6_3/mcm", "share_of_atoms": 0.08, "formation_energy_eV_per_atom": -0.511, "structure_is_from": "our own calculations"}, {"formula": "V2Ga5", "space_group": "P4/mbm", "share_of_atoms": 0.021, "formation_energy_eV_per_atom": -0.305, "structure_is_from": "the Materials Project"}], "energy_above_that_mixture_meV_per_atom": 19}, "structure": {"cell": {"a": 2.979, "c": 12.955}, "sites": [["Ta", "1a", 0, 0, 0], ["V", "1a", 0, 0, 0.3316], ["V", "1b", "1/3", "2/3", 0.4969], ["V", "1b", "1/3", "2/3", 0.8177], ["Ga", "1a", 0, 0, 0.6572], ["Ga", "1b", "1/3", "2/3", 0.1724], ["C", "1c", "2/3", "1/3", 0.4143], ["C", "1c", "2/3", "1/3", 0.8985]], "relaxed_in": "r²SCAN", "before_relaxation": {"source": "a calculated one, made by putting other elements into a structure from the Materials Project or the Crystallography Open Database and relaxing it with the learned potential PET-OMat", "space_group": "P3m1", "cell": {"a": 3.006, "c": 12.96}, "sites": [["Ta", "1a", 0, 0, 0], ["V", "1a", 0, 0, 0.3326], ["V", "1b", "1/3", "2/3", 0.4984], ["V", "1b", "1/3", "2/3", 0.8182], ["Ga", "1a", 0, 0, 0.6586], ["Ga", "1b", "1/3", "2/3", 0.1734], ["C", "1c", "2/3", "1/3", 0.4156], ["C", "1c", "2/3", "1/3", 0.8999]]}}, "notes_on_the_results": {"notes": ["Through its 3 C, Ta shares edges with 3 V, and corners with 6 Ta (Ta–C–Ta 87°) and 3 V. Through their 3 C, V1 and V2 each share edges with 3 V, and corners with 9 V (V–C–V 95 to 180°). Through its 3 C, V3 shares edges with 3 Ta, and corners with 3 Ta and 6 V (V–C–V 95°). That count leaves out Ga.", "The magnetic order is undecided, since the lowest states are too close to rank with confidence. DFT often gives a metal weak moments that the real one lacks, so this one's may not be real.", "Its states at the Fermi level have no value with spin–orbit coupling, since the ground state and the further runs with it and without it don't all have the same net moment, which may or may not be the coupling's doing."]}, "run_times": {"relaxation_and_ground_state": ["r²SCAN single point, 9 runs (8 atoms): from 7 s (432 k-points, light settings) to 42 s (972 k-points, spin-polarised) on 4 vCPUs (AMD EPYC), summing to 3.1 min.", "r²SCAN single point, 7 runs (spin-polarised): from 9 s (16 atoms, 225 k-points, light settings) to 2.1 min (32 atoms, 108 k-points, light settings) on 16 vCPUs (AMD EPYC), summing to 4.7 min.", "r²SCAN relaxation (8 atoms, 441 k-points, spin-polarised, 5 steps): 12 s on 16 vCPUs (AMD EPYC).", "r²SCAN single point with band energies (8 atoms, 1,156 k-points, bands at 259 k-points, spin-polarised): 28 s on 16 vCPUs (AMD EPYC).", "r²SCAN single point with density of states (8 atoms, 225 k-points, 1,800-point k-mesh for the density of states, spin-polarised): 14 s on 16 vCPUs (AMD EPYC).", "r²SCAN+SOC single point with density of states (8 atoms, 225 k-points, 1,800-point k-mesh for the density of states): 26 s on 16 vCPUs (AMD EPYC).", "Together these used 1.8 vCPU-hours."]}}